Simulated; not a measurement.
{"formula": "Be2GeCl6", "space_group": "C2/c", "property": "relaxed structure and formation energy", "method": {"name": "r²SCAN", "program": "dft", "known_error": "On oxides and halides in our tests, it missed measured formation enthalpies by 0.07 eV per atom and volumes by 1% on average. Its competing phases and elements may have used any of our builds. Put on one zero, their energies agreed within 0.13 meV per atom in nine of ten, but about one magnetic run in fifty ended in another state."}, "notes": ["A learned potential took the relaxation's first steps, and DFT finished it. No distortion of lower symmetry was looked for, except any that an order of spins or orbitals brings, so the crystal may be unstable against one.", "The hull is built from a list of measured and predicted phases of these elements, in the same method. Most of those were relaxed by a learned potential and then loosely by DFT, which in a few left the potential's cell as it was.", "A label such as Cl1 counts that element's sites, in the structure's order.", "The formation energy is relative to hcp Be, diamond Ge and Cl₂ molecules.", "Our list of phases has no other structure of this formula, so none was compared.", "The gap of a halide in r²SCAN is typically 25 to 35% too narrow, by our tests."], "values": {"formation_energy_eV_per_atom": -1.347, "energy_above_hull_meV_per_atom": 58, "cohesive_energy_eV_per_atom": 3.49, "band_gap_eV": 3.66, "gap_is_direct": true, "least_direct_gap_eV": 3.66, "density_g_per_cm3": 2.47, "volume_Å3_per_atom": 22.65, "magnetic_order": "none", "dimensions_of_bonding": 3, "is_polar": false, "nearest_neighbours_Å": {"Be–Cl": 2.0, "Ge–Cl": 2.42}, "neighbours": {"Be": "4 Cl at 2.00 to 2.07 Å [BeCl₄ tetrahedron, angles 106 to 114°]", "Ge": "4 Cl (2 at 2.42 and 2 at 2.70 Å) [GeCl₄, with angles of 95, 96, 97 and 162°; 2 more Cl at 3.22 Å]", "Cl1": "1 Be at 2.07 Å and 1 Ge at 2.42 Å", "Cl2": "1 Be at 2.00 Å and 1 Ge at 2.70 Å", "Cl3": "2 Be at 2.04 and 2.06 Å (117° apart)"}, "shortest_distances_of_other_pairs_Å": {"Be–Be": 3.49}, "lowest_mixture_of_other_formulas": [{"formula": "BeCl2", "space_group": "I4_1/acd", "share_of_atoms": 0.667, "formation_energy_eV_per_atom": -1.651, "structure_is_from": "the Materials Project"}, {"formula": "GeCl4", "space_group": "P2_1/c", "share_of_atoms": 0.278, "formation_energy_eV_per_atom": -1.099, "structure_is_from": "the Materials Project"}, {"formula": "Ge", "share_of_atoms": 0.056}], "energy_above_that_mixture_meV_per_atom": 58}, "structure": {"cell": {"a": 12.117, "b": 11.405, "c": 6.034, "beta": 102.11}, "sites": [["Be", "8f", 0.1988, 0.0773, 0.3034], ["Ge", "4e", 0, 0.3642, 0.25], ["Cl", "8f", 0.1217, 0.2214, 0.1263], ["Cl", "8f", 0.1344, 0.4022, 0.6615], ["Cl", "8f", 0.1459, 0.0657, 0.6018]], "relaxed_in": "r²SCAN", "before_relaxation": {"source": "a calculated one from the Alexandria database", "space_group": "C2/c", "cell": {"a": 12.294, "b": 11.569, "c": 6.149, "beta": 103.19}, "sites": [["Be", "8f", 0.2008, 0.0764, 0.2969], ["Ge", "4e", 0, 0.3624, 0.25], ["Cl", "8f", 0.1258, 0.2221, 0.1319], ["Cl", "8f", 0.1326, 0.4073, 0.6595], ["Cl", "8f", 0.147, 0.0611, 0.5865]]}}, "notes_on_the_results": {"notes": ["Through its 4 Cl, Be shares corners with 2 Be (Be–Cl–Be 117°) and 2 Ge. Through its 4 Cl, Ge shares corners with 4 Be.", "No moments survive from a start with parallel spins.", "The band gap is direct, at the zone-boundary point k = (1, 0, 0). Here k is in the reciprocal axes of the conventional cell."]}, "run_times": {"relaxation_and_ground_state": ["The learned potential PET-MAD, first guess at the structure, which DFT may not use (18 atoms): 10 s on 4 vCPUs (AMD EPYC).", "r²SCAN single point (18 atoms, 24 k-points, spin-polarised): 23 s on 4 vCPUs (Intel Xeon).", "r²SCAN relaxation, 2 runs (18 atoms): 11 s (90 k-points, 2 steps) and 21 s (24 k-points, 9 steps) on 16 vCPUs (Intel Xeon).", "r²SCAN single point with band energies (18 atoms, 24 k-points, bands at 69 k-points): 10 s on 16 vCPUs (Intel Xeon).", "r²SCAN single point with band energies (18 atoms, 24 k-points, bands at 5 k-points): 14 s on 4 vCPUs (Intel Xeon).", "Together these used 14 vCPU-minutes."]}}